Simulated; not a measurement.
{"step": "Mo((CH3)3CN)2(N(CH3)2)2* → Mo((CH3)3CN)2(CH3NCH2)(N(CH3)2)* + H*", "face": "hexagonal MoSi₂(10-11)", "about": "Part of a network of reactions for the thermal atomic layer deposition of MoSi2 on itself. The slab was cut from the crystal at rev-vdW-DF2's lattice (a = 4.612, c = 6.600 Å), and is 6.8 Å thick, with its lowest 45% of atoms held and Si outermost. In rev-vdW-DF2 it had the lowest surface energy, by only 0.7%, of 24 endings of 6 low-index faces that aren't polar, each in its smallest cell, at chemical potentials midway between those of the film's equilibria with its two neighbouring solids. In rev-vdW-DF2's tests of this slab with Cl, CO and an adatom, a finer k-mesh than the energies' moved an energy of adsorption by up to 0.02 eV (1.5%), a wider cell (where the site was the same) by 0.02 eV (1.3%), and more held layers by 0.03 eV (2.0%), where the percentages are of those energies' mean size. The solid MoSi2 of a cycle's reactions is the usual form, against which this one's static energy is +0.028 eV an atom in rev-vdW-DF2. The film is taken to be this form of the crystal, though it may grow in another, or be amorphous.", "method": "Plane-wave PAW DFT in our DFT code. rev-vdW-DF2 made the structures and vibrations, from starts that learned potentials proposed, and r²SCAN+rVV10, optB88-vdW and RPBE are single points on those structures. optB88-vdW is close kin to rev-vdW-DF2, so their agreement shows little, and RPBE has no dispersion, so it binds large fragments too weakly. A star marks what is adsorbed. Each fragment is alone in its cell on a clean face, where a film that grows is crowded and rough. Energies are electronic, with no zero-point energy unless they say so. The slab is Mo30Si70, with its lowest 45 atoms held, in a cell of 1.78 nm² by 25 Å, with a dipole correction. Its k-mesh is 2×2 shifted for structures and 2×2 shifted for energies, which are extrapolated from a Gaussian smearing of 0.2 eV. Each energy had a search for lower electronic states. rev-vdW-DF2's also tested for a magnet, and the other methods have spin only where it found one. Wavenumbers are with the slab held still, so by the reduced mass the stretch of a bond to one of its atoms is too low, by up to about half where that atom is much the lighter. Reactants and products are each at their lowest found, and apart, from runs that aren't among those timed here. For a metal complex that any cycle doses, a whole silane, H2, O2, O3 and N2O, that is only among the forms in which it lands from the gas. Free molecules and solids were relaxed in rev-vdW-DF2 too, in cells and meshes of their own, and each method has one cutoff for them and the slab. Atoms count as bonded within 1.22 times the sum of their covalent radii plus 0.1 Å, and hollows of different stacking aren't told apart.", "search": "The learned potential PET-MAD began 18 scans and 40 guesses with the bonds half made, and refined the lowest, which it also tried at 24 other places. Another learned potential climbed from 32 copies of the lowest tops. DFT tried 4 of the lowest paths, and a lower one may exist. Moves between sites and conformers are taken to be faster than the step. One calculator jumped between all these structures, which is the likely cause of any warning on its trajectory's energy.", "known_errors": ["Against 15 barriers of small molecules on Ru, Rh, Ir and NiAl, derived from measurements (three are those of functionals that match molecular beams, one of them RPBE), the mean absolute error was 0.41 eV (46% of the mean size) in rev-vdW-DF2, 0.50 (55%) in r²SCAN+rVV10, 0.35 (39%) in optB88-vdW and 0.16 (18%) in RPBE. On average rev-vdW-DF2 put the 7 from the gas 0.56 eV (77%) too low, the 5 splittings on the surface 0.29 eV (31%) too low and the 3 recombinations 0.28 eV (22%) too high. In rev-vdW-DF2, 29 differences between them of over 0.2 eV (0.87 on average) were 58% off, and 86% had the right sign. So rev-vdW-DF2 missed our pass mark (0.2 eV and 25%, with differences under 50% off and 85% right in sign). RPBE met it. Trends between faces are barely tested. No measured case had a halogen, a precursor or a large ligand, or was on Mo or a silicide.", "In all 26 whole reactions that were checked against tabulated enthalpies (of metal halides, carbonyls and RuO₄), all four methods put the way from the gaseous precursor to the film too far uphill, by a mean 1.6 to 1.9 eV a molecule (47% to 57% of the mean size). Their spread doesn't show this error, and how it's shared among the steps is unknown.", "A random 162 steps were searched again on PET-MAD alone, about three times as hard and from another seed. In rev-vdW-DF2 its top was over 0.1 eV lower (about 14% of a typical barrier) in 24, and that much higher in 11. Only 10 of the lower ones were converged saddles that lead to the products, and those were at most 0.5 eV lower.", "As a test of the program alone, VASP made r²SCAN+rVV10 single points on the same structures for 1099 steps of smaller fragments without spin. Its barriers differed from our DFT code's by a mean 0.004 eV (0.6% of their mean size), and by at most 0.03."], "outcome": "The top is a saddle that was converged on DFT's forces, with a negative curvature along its mode. DFT relaxations from its two sides gave the structures before and after it. Those could stop at 0.05 eV/Å, so either may be a shelf and no true minimum.", "top_above_the_reactants_eV": {"rev-vdW-DF2": 1.11, "r²SCAN+rVV10": 1.21, "optB88-vdW": 1.19, "RPBE": 1.32, "range": "0.21 eV, 17% of their mean size (0.10 eV without RPBE)"}, "top_above_the_free_molecule_eV": {"rev-vdW-DF2": -1.24, "r²SCAN+rVV10": -1.6, "optB88-vdW": -1.22, "RPBE": 2.22, "range": "3.82 eV, 243% of their mean size (0.38 eV without RPBE)", "signs": "differ, but only by RPBE's"}, "reaction_energy_eV": {"rev-vdW-DF2": -0.6, "r²SCAN+rVV10": -0.65, "optB88-vdW": -0.54, "RPBE": -0.39, "range": "0.26 eV, 48% of their mean size (0.11 eV without RPBE)", "signs": "agree"}, "rates": {"about": "By transition-state theory, at kT/h over the highest in free energy of the top and the two sides, with no tunnelling, diffusion or count of equivalent paths. Where two fragments meet, a constant is per site, and is to be multiplied by both coverages. The adsorbate's atoms vibrate harmonically on a rigid slab, with imaginary modes and those under 50 cm⁻¹ raised to that, which understates the entropy of what is loosely bound.", "°C": [200, 300, 400], "forward": {"rev-vdW-DF2_zero_point_change_to_the_top_eV": -0.22, "rev-vdW-DF2_prefactor_over_the_top_at_300_°C_per_s": "7.3e+12", "log10_rate_constant_per_s": {"rev-vdW-DF2": [3.4, 5.1, 6.3], "r²SCAN+rVV10": [2.2, 4.2, 5.5], "optB88-vdW": [2.5, 4.4, 5.7], "RPBE": [1.1, 3.2, 4.7], "range": [2.3, 1.9, 1.6], "range_without_RPBE": [1.2, 0.9, 0.8]}}, "backward": {"rev-vdW-DF2_zero_point_change_to_the_top_eV": -0.04, "rev-vdW-DF2_prefactor_over_the_top_at_300_°C_per_s": "1.8e+13", "log10_rate_constant_per_s": {"rev-vdW-DF2": [-4.6, -1.4, 0.8], "r²SCAN+rVV10": [-6.2, -2.7, -0.3], "optB88-vdW": [-4.8, -1.6, 0.7], "RPBE": [-4.6, -1.4, 0.8], "range": [1.6, 1.3, 1.1], "range_without_RPBE": [1.6, 1.3, 1.1]}}, "from_the_gas": {"about": "Of an ideal gas that is trapped at every collision, and then either leaves or takes this step, on 15 sites a nm².", "collisions_per_site_and_s_at_10_Pa": [4500.0, 4100.0, 3700.0], "log10_chance_per_collision": {"rev-vdW-DF2": [0.0, -0.1, -1.2], "r²SCAN+rVV10": [0.0, 0.0, 0.0], "optB88-vdW": [0.0, -0.2, -1.3], "RPBE": [-34.1, -30.0, -27.1], "range": [34.1, 30.0, 27.1], "range_without_RPBE": [0.0, 0.2, 1.3]}}}, "in_rev-vdW-DF2": {"apart": {"Mo((CH3)3CN)2(N(CH3)2)2*": "Mo to 1 Mo and 4 Si; N to 1 Si (×3)", "Mo((CH3)3CN)2(CH3NCH2)(N(CH3)2)*": "Mo to 1 Mo and 3 Si; C to 1 Si; N to 1 Si; N to 2 Si", "H*": "H to 1 Mo and 1 Si"}, "along_the_path": {"before": {"eV_against_the_top_on_the_structures_mesh": -0.7, "parting_C35–H37_Å": 1.1, "bonded": "Mo to 3 Si; N to 1 Si (×3)"}, "top": {"eV_against_the_top_on_the_structures_mesh": 0.0, "parting_C35–H37_Å": 1.57, "bonded": "Mo to 1 Mo and 3 Si; N to 1 Si (×3); C to 1 Mo; H to 2 Mo"}, "after": {"eV_against_the_top_on_the_structures_mesh": -0.73, "parting_C35–H37_Å": 2.06, "bonded": "Mo to 1 Mo and 3 Si; N to 1 Si (×2); C to 1 Mo; H to 2 Mo and 1 Si; N to 2 Si"}}, "at_the_top": {"bonds_to_the_slab_Å": {"Mo1–Si(s)": [2.59, 2.65, 2.96], "Mo1–Mo(s)": [3.39], "N29–Si(s)": [1.79], "N34–Si(s)": [1.91], "C35–Mo(s)": [2.39], "H37–Mo(s)": [1.82, 2.02], "N43–Si(s)": [1.79]}, "own_bonds_Å": {"C2–C6": 1.54, "C6–C7": 1.54, "C6–C11": 1.54, "Mo1–N15": 1.77, "C6–N15": 1.46, "C16–C20": 1.54, "C20–C21": 1.53, "C20–C25": 1.54, "Mo1–N29": 2.04, "C20–N29": 1.5, "Mo1–N34": 2.29, "C30–N34": 1.49, "N34–C35": 1.47, "Mo1–N43": 2.52, "C39–N43": 1.47, "N43–C44": 1.47}, "bader_charge_e": -1.96, "bader_charges_e": {"Mo1": 1.48, "C2": 0.03, "C6": 0.38, "C7": 0.02, "C11": 0.02, "N15": -1.01, "C16": 0.02, "C20": 0.34, "C21": 0.02, "C25": 0.01, "N29": -1.48, "C30": 0.27, "N34": -1.29, "C35": 0.03, "C39": 0.31, "N43": -1.38, "C44": 0.31}, "work_function_eV": {"clean": 5.08, "with_it": 3.84}, "d_band_centre_of_the_bonded_atoms_when_clean_eV": -0.18, "largest_move_of_a_slab_atom_Å": 0.71, "wavenumbers_cm-1": "718i 54 57 61 73 79 84 99 121 134 138 155 165 179 183 196 201 205 209 226 240 253 259 264 265 272 281 288 294 310 312 315 341 343 367 378 380 385 398 412 441 454 465 484 503 510 531 559 595 620 767 769 783 885 890 892 897 900 910 916 923 927 1002 1004 1005 1010 1012 1027 1068 1085 1086 1116 1118 1131 1150 1162 1172 1174 1180 1184 1197 1205 1221 1333 1336 1338 1344 1366 1371 1376 1381 1395 1404 1409 1416 1418 1422 1423 1426 1427 1430 1432 1435 1438 1441 1448 1451 1453 1459 1463 1472 1508 2795 2889 2900 2913 2926 2940 2941 2944 2945 2948 2964 2980 2987 2991 3001 3002 3004 3010 3016 3017 3031 3031 3035 3046 3051 3054 3057 3063 3094", "structure_Å": "Mo1 0.00 0.00 1.51; C2 -0.57 -1.93 4.96; H3 -1.62 -1.64 4.85; H4 -0.51 -2.73 5.71; H5 0.00 -1.07 5.32; C6 0.02 -2.44 3.62; C7 -0.76 -3.67 3.12; H8 -0.36 -4.01 2.15; H9 -1.83 -3.47 3.00; H10 -0.64 -4.49 3.84; C11 1.47 -2.90 3.89; H12 2.04 -2.15 4.44; H13 1.99 -3.15 2.95; H14 1.44 -3.81 4.51; N15 -0.02 -1.35 2.65; C16 1.05 3.58 3.21; H17 1.03 4.24 4.09; H18 1.24 4.20 2.33; H19 1.90 2.88 3.35; C20 -0.29 2.83 3.09; C21 -0.45 1.93 4.32; H22 -1.40 1.38 4.30; H23 -0.42 2.53 5.24; H24 0.36 1.19 4.36; C25 -1.39 3.90 3.06; H26 -1.30 4.54 2.17; H27 -2.40 3.48 3.08; H28 -1.29 4.55 3.95; N29 -0.29 1.98 1.86; C30 2.96 -0.09 2.76; H31 2.96 -1.13 3.07; H32 2.43 0.52 3.52; H33 4.00 0.27 2.69; N34 2.29 0.05 1.44; C35 2.58 1.39 0.90; H36 3.67 1.57 1.02; H37 3.06 1.89 -0.50; H38 2.08 2.17 1.49; C39 -3.06 -1.24 2.30; H40 -2.62 -2.12 1.83; H41 -4.16 -1.28 2.14; H42 -2.87 -1.25 3.38; N43 -2.51 -0.02 1.70; C44 -3.26 1.14 2.19; H45 -4.34 1.02 1.96; H46 -3.15 1.23 3.28; H47 -2.91 2.06 1.71; Mo(s) 1.42 1.50 -1.18; Si(s) 0.07 -0.75 -0.97; Si(s) -2.14 -0.17 -0.05; Si(s) -0.53 2.60 0.20; Si(s) 3.15 -1.12 0.20; Mo(s) 4.00 3.20 -1.71"}}, "notes": ["Whatever has over nine atoms other than H is in a wider cell than the rest. Each energy is taken against its own cell's clean slab.", "Past the top further bonds part, to give Mo((CH3)3CN)2(CH3NCH2)* + N(CH3)2* + H*, so the path doesn't end at the equation's products, and any backward rate follows only from detailed balance.", "In RPBE the reactant lies above the free molecule at this structure, so that method's rates here mean little."], "run_times": ["a search for a fragment's poses with the learned potential PET-MAD (147 atoms): 3,302 s on 16 vCPUs (AMD EPYC).", "a search for a step's saddles with the learned potential PET-MAD (147 atoms): 2,124 s on 16 vCPUs (Intel Xeon).", "rev-vdW-DF2 search for a saddle and its ends in our DFT code, with the learned potential PET-MAD choosing the steps, 2 runs (147 atoms): 948 to 2,383 s each on 16 vCPUs (AMD EPYC).", "rev-vdW-DF2 relaxation of a slab in our DFT code (100 atoms): 159 s on 16 vCPUs (Intel Xeon).", "rev-vdW-DF2 single point on a slab in our DFT code, with a search for lower electronic states, 3 runs (100 to 147 atoms): 22 to 146 s each on 16 vCPUs (AMD EPYC).", "r²SCAN+rVV10 single point on a slab in our DFT code, with a search for lower electronic states, 2 runs (100 to 147 atoms): 117 to 153 s each on 16 vCPUs (AMD EPYC, Intel Xeon).", "optB88-vdW single point on a slab in our DFT code, with a search for lower electronic states, 2 runs (100 to 147 atoms): 34 to 113 s each on 16 vCPUs (AMD EPYC, Intel Xeon).", "RPBE single point on a slab in our DFT code, with a search for lower electronic states, 2 runs (100 to 147 atoms): 27 to 35 s each on 16 vCPUs (AMD EPYC).", "searches for saddles and their ends with a learned potential, and not DFT (147 atoms): 31 s on one shared H100.", "rev-vdW-DF2 force constants of an adsorbate by finite differences in our DFT code, 8 runs (147 atoms): 911 to 2,353 s each on 16 vCPUs (AMD EPYC, Intel Xeon)."]}